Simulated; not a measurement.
{"formula": "Ta2MnFeIr2Zn2", "space_group": "P-4m2", "property": "optical response and colour of a metal", "method": {"name": "r²SCAN", "program": "dft", "known_error": "In our tests on 21 metals, its reflectance near 633 nm missed the measured one by 4 percentage points in the median, but by 19 to 28 in copper, TiN and AuAl₂, and in an earlier test by 38 in VN."}, "notes": ["The spectrum is that of independent particles, without local fields or spin–orbit coupling. The free electrons' damping isn't calculated, but taken as 0.1 eV. The transitions between bands are smeared by 0.1 eV, and their lifetimes, which would smooth peaks and dips, are left out.", "A reflectance is a flat surface's at normal incidence, and the colour is that of its mirror reflection in daylight. They and ε are means over polarisations. The film is free-standing and has that mean ε, and the sunlight is AM1.5G. The sphere is far smaller than the wavelength, and a value for a range is a mean over photon energy. The dip is the lowest clear local minimum from 390 to 750 nm, and its place is only rough.", "These are the figures of the magnetic order that is given, and can change much with that order. The plasma energy and colour can be far off if the moments are false.", "The lowest plasmon is taken as the first energy at which ε₁ rises through zero with an ε₂ under 2, or under 5 if that zero is sharp. The strongest peak of energy loss can lie far higher. Over 8 eV ε₁ often grazes zero, so the plasmon can be many eV wide, and another zero could have counted. Its energy hasn't been tested against measurement.", "The remaining notes are on the crystal's structure and ground state.", "r²SCAN puts the magnetic metals Cr, Fe and Co too low in energy beside many of their compounds, so one that has been made can seem unstable, most of all where that element is among its competing phases.", "r²SCAN can give a metal moments that are too large, or that the real one lacks, and can choose the wrong order."], "values": {"unscreened_plasma_energy_of_free_electrons_eV": 2.51, "least_unscreened_plasma_energy_over_polarisations_eV": 2.12, "polarisation_of_plasmon_and_onset": "along c", "lowest_plasmon_eV": 16.06, "interband_onset_eV": null, "reflectance_percent": {"450 nm": 48, "550 nm": 48, "633 nm": 47, "650 nm": 48}, "permittivity_at_633_nm": {"ε1": 8.8, "ε2": 19}, "dip_in_reflectance": {"wavelength_nm": 510, "reflectance_percent": 47}, "interband_ε2": {"0.5 eV": 45, "0.75 eV": 42, "1 eV": 33, "1.25 eV": 20, "1.5 eV": 22, "2 eV": 19, "3 eV": 19, "5 eV": 12}, "colour_CIELAB": {"L*": 75, "a*": 0, "b*": 0, "C*": 0}, "sunlight_absorbed_by_an_opaque_piece_percent": 48, "daylight_through_a_10_nm_film_percent": 23, "width_of_hyperbolic_range_eV": 0.0, "absorption_of_a_small_sphere_in_water_um2_per_um3": {"400 to 700 nm": 9.8, "700 to 1350 nm": 4.9}, "mean_interband_ε2_from_800_to_2500_nm": 32}, "structure": {"cell": {"a": 4.307, "c": 6.277}, "sites": [["Ta", "2g", 0, 0.5, 0.2605], ["Mn", "1a", 0, 0, 0], ["Fe", "1c", 0.5, 0.5, 0.5], ["Ir", "1b", 0.5, 0.5, 0], ["Ir", "1d", 0, 0, 0.5], ["Zn", "2g", 0, 0.5, 0.7465]], "relaxed_in": "r²SCAN", "starting_structure": "a calculated one from the Open Quantum Materials Database"}, "ground_state": {"method": "r²SCAN", "program": "dft", "energy_above_hull_meV_per_atom": 54, "magnetic_order": "ferrimagnetic"}, "notes_on_the_results": {"notes": ["The free electrons' plasma energy is 2.51 eV (2.1 across c and 3.1 along c). The plasmon is given for light polarised along c, where the crystal conducts best. That polarisation's ε₁ first rises through zero at 0.57 eV, but with an ε₂ of 51 that is too damped to count as a plasmon. The lowest zero that is sharp, or has little loss, is the plasmon at 16.06 eV.", "Up to 8 eV, the mean ε₂ of the transitions between bands has a local peak of 23 at 3.4 eV. For light polarised along c, the ε₂ of the transitions between bands is already over 1 at 0.3 eV, the lowest energy that is looked at, so no onset is given. A clear window, in which it stays under 1 just above the plasmon, is looked for only where the plasmon lies under 5 eV.", "At 633 nm, depending on the polarisation, it reflects 50% across c and 41% along c, a contrast of 9 points.", "The absorption of a small sphere of it in water has no strong, clear peak between 0.5 and 5 eV, but rises to 46 μm² per μm³ by 5 eV. The sphere's plasmon needs ε₁ near −3.5 and a small ε₂.", "From 0.87 eV to 1.24 eV, ε₁ is negative for one polarisation and positive for another, and that is the widest of several such stretches. But to count as hyperbolic it has to be larger in size than ε₂ in both, and no such range is 0.05 eV wide. Within that stretch it comes nearest at 1.12 eV, where ε is 6.0 + 24i across c and −7.2 + 27i along c."]}, "run_times": {"this_property": ["r²SCAN single point with independent-particle optics (8 atoms, 720 k-points, 180-point k-mesh for the optics, 127 bands, k·p interpolation between the k-points, spin-polarised): 2.2 min on 4 vCPUs (AMD EPYC)."]}}